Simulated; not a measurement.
{"formula": "YSc3S6", "space_group": "P2_1/m", "property": "elastic stiffness", "method": {"name": "r²SCAN, from the stresses under strains of about 1% with the atoms relaxed, at 0 K", "program": "dft", "known_error": "In our tests of r²SCAN on semiconductors and insulators without moments, the bulk modulus was typically 6% from the measured one (167 crystals), and the shear modulus 4%, mostly too high (57)."}, "notes": ["The constants are the independent ones, in Voigt's notation, with x along a and y in the plane of a and b.", "The first three moduli are a polycrystal's, as Hill's means of Reuss's and Voigt's bounds, and they give the sound speeds and the Debye temperature. The hydrostatic bulk modulus is a single crystal's, in the limit of zero pressure. The minimum conductivity is Cahill's estimate of what vibrations alone would carry in the same solid fully disordered, at high temperature, and isn't the crystal's.", "An elastically stable crystal can still have unstable vibrations."], "values": {"bulk_modulus_GPa": 82.2, "shear_modulus_GPa": 41.2, "young_modulus_GPa": 106, "poisson_ratio": 0.29, "elastically_stable": true, "elastic_constants_GPa": {"C11": 120, "C12": 39.5, "C13": 63.1, "C22": 155, "C23": 56.9, "C33": 156, "C44": 47.6, "C55": 42.1, "C66": 31.9, "C15": 10.5, "C25": -1.0, "C35": -8.1, "C46": -1.6}, "density_g_per_cm3": 3.39, "hydrostatic_bulk_modulus_GPa": 81.1, "bulk_modulus_bounds_GPa": [81.1, 83.4], "shear_modulus_bounds_GPa": [39.9, 42.4], "universal_anisotropy_index": 0.35, "bulk_over_shear_modulus": 2.0, "young_moduli_along_x_y_z_GPa": [88.5, 131, 110], "linear_compressibilities_along_x_y_z_per_TPa": [5.7, 4.06, 2.58], "longitudinal_sound_speed_km_per_s": 6.35, "transverse_sound_speed_km_per_s": 3.48, "mean_sound_speed_km_per_s": 3.88, "debye_temperature_K": 423, "minimum_lattice_thermal_conductivity_W_per_m_K": 0.99}, "structure": {"cell": {"a": 10.63, "b": 3.762, "c": 10.804, "beta": 109.54}, "sites": [["Y", "2e", 0.0488, 0.25, 0.1974], ["Sc", "2e", 0.1612, 0.25, 0.5878], ["Sc", "2e", 0.441, 0.25, 0.3348], ["Sc", "2e", 0.682, 0.25, 0.9992], ["S", "2e", 0.1177, 0.25, 0.965], ["S", "2e", 0.3929, 0.25, 0.559], ["S", "2e", 0.4744, 0.25, 0.1129], ["S", "2e", 0.7335, 0.25, 0.7697], ["S", "2e", 0.7995, 0.25, 0.2504], ["S", "2e", 0.92, 0.25, 0.5913]], "relaxed_in": "r²SCAN", "starting_structure": "a calculated one from the Alexandria database"}, "ground_state": {"method": "r²SCAN", "program": "dft", "energy_above_hull_meV_per_atom": 30, "magnetic_order": "none"}, "notes_on_the_results": {"notes": ["The remaining notes are on the crystal's structure and ground state.", "The crystal lies 30 meV per atom above another structure of this formula, one from our own calculations in space group C2/m.", "At its size, the gap in r²SCAN is typically 20 to 40% too narrow, by our tests, and can be under half the real one."]}, "run_times": {"this_property": ["r²SCAN relaxation in a fixed cell for the elastic constants, 2 runs (20 atoms, 48 k-points): 2.2 min (5 steps) and 2.6 min (6 steps) on 4 vCPUs (Intel Xeon).", "r²SCAN relaxation in a fixed cell for the elastic constants, 3 runs (20 atoms, 48 k-points): from 31 s (4 steps) to 33 s (5 steps) on 16 vCPUs (Intel Xeon), summing to 95 s.", "r²SCAN relaxation in a fixed cell for the elastic constants, 4 runs (20 atoms, 48 k-points): from 3 s (3 steps) to 4 s (5 steps) on one H100 GPU, summing to 15 s.", "Together these used 45 vCPU-minutes and 15 s of an H100."]}}